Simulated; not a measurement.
{"formula": "CaHBr", "space_group": "P4/nmm", "property": "Seebeck coefficient against doping and temperature", "of": {"carriers": "electrons"}, "method": {"name": "Boltzmann equation at a constant relaxation time, on HSE06's bands with spin–orbit coupling, as our own script fitted them to its levels and r²SCAN's", "program": "The DFT code and BoltzTraP2 26.3.1", "known_error": "In our only tests with gaps over 1 eV in r²SCAN, on three oxides and TiCoSb, whose gaps reach 2.2 eV, it fell short of all 14 measured coefficients, typically by a third."}, "notes": ["BoltzTraP2 interpolated the bands from 190 k-points that symmetry leaves distinct, and misses further points near the edges by about 1 meV.", "Each mass is that of one parabolic band with as many electrons and the same conductivity or Seebeck coefficient.", "The values without an axis are for grains of all orientations side by side.", "While one sign of carrier conducts, the coefficient depends on how the relaxation time changes with energy, and not on its length. The second set of values has scattering in proportion to the density of states, which in doped crystals missed measurements by more, nearly always falling short, and sometimes had the wrong sign.", "The highest power factor is sought among the dopings of 10¹⁷ to 10²¹ per cm³ that give the coefficient the carriers' own sign, and leave the Fermi level within 0.5 eV of the gap.", "Doping only moves the Fermi level in the static crystal's bands, which is crude at 10²¹ per cm³. Phonon drag and polarons are left out, and whether the crystal can be so doped or so heated isn't calculated.", "The remaining notes are on the crystal's structure and ground state.", "The gap in r²SCAN+rVV10 is typically 20 to 30% too narrow, by our tests."], "structure": {"origin_choice": 2, "cell": {"a": 3.834, "c": 7.868}, "sites": [["Ca", "2c", 0.25, 0.25, 0.1638], ["H", "2a", 0.75, 0.25, 0], ["Br", "2c", 0.25, 0.25, 0.6699]], "relaxed_in": "r²SCAN+rVV10", "starting_structure": "a measured one from the Crystallography Open Database"}, "values": {"net_doping_per_cm3": [1e+18, 1e+19, 1e+20, 1e+21], "seebeck_coefficient_microvolt_per_K": {"300 K": [-524, -329, -154, -41], "600 K": [-625, -427, -236, -82], "900 K": [-682, -484, -289, -121]}, "seebeck_coefficient_with_scattering_by_density_of_states_microvolt_per_K": {"300 K": [-437, -248, -101, -26], "600 K": [-555, -359, -178, -44], "900 K": [-616, -418, -227, -63]}, "seebeck_coefficient_by_axis_microvolt_per_K": {"a": {"300 K": [-517, -322, -151, -40], "600 K": [-621, -424, -234, -78], "900 K": [-676, -478, -284, -112]}, "c": {"300 K": [-550, -353, -164, -45], "600 K": [-636, -438, -244, -94], "900 K": [-697, -499, -305, -145]}}, "conductivity_over_relaxation_time_1e18_per_ohm_m_s": {"300 K": [0.044, 0.44, 4.3, 38], "600 K": [0.042, 0.42, 4.1, 37], "900 K": [0.039, 0.39, 3.9, 35]}, "conductivity_over_relaxation_time_by_axis_1e18_per_ohm_m_s": {"a": {"300 K": [0.052, 0.51, 4.9, 43], "600 K": [0.048, 0.48, 4.7, 41], "900 K": [0.044, 0.44, 4.3, 37]}, "c": {"300 K": [0.027, 0.28, 3.1, 29], "600 K": [0.03, 0.3, 3.1, 29], "900 K": [0.03, 0.3, 3.0, 29]}}, "fermi_level_above_the_conduction_band_bottom_eV": {"300 K": [-0.08, -0.02, 0.06, 0.26], "600 K": [-0.23, -0.11, 0.02, 0.25], "900 K": [-0.41, -0.23, -0.04, 0.22]}, "conductivity_mass_in_electron_masses": {"300 K": [0.65, 0.65, 0.65, 0.73], "600 K": [0.67, 0.67, 0.68, 0.76], "900 K": [0.72, 0.72, 0.72, 0.81]}, "seebeck_mass_in_electron_masses": {"300 K": [1.3, 1.3, 1.4, 1.4], "600 K": [1.4, 1.4, 1.4, 1.4], "900 K": [1.4, 1.4, 1.4, 1.5]}, "highest_power_factor_over_relaxation_time_1e10_W_per_m_K2_s": {"300 K": 11, "600 K": 29, "900 K": 51}, "doping_at_that_power_factor_per_cm3": {"300 K": 2e+20, "600 K": 4e+20, "900 K": 7e+20}, "seebeck_coefficient_at_that_power_factor_microvolt_per_K": {"300 K": -123, "600 K": -138, "900 K": -140}, "gap_of_these_bands_eV": 5.14}, "ground_state": {"method": "r²SCAN+rVV10", "program": "dft", "energy_above_hull_meV_per_atom": 0, "magnetic_order": "none"}, "notes_on_the_results": {"notes": ["The bands are r²SCAN's, corrected by a fit to HSE06's own levels at 60 k-points. Near the edges the fit misses a point that is left out of it by about 3 meV, on average.", "The bands have a gap of 5.14 eV, against a gap of 4.41 eV in r²SCAN with spin–orbit coupling.", "Within 0.3 eV of their bottom, the conduction bands have minima at Z (one valley) and at M (one valley, shared by 2 bands, 0.03 eV higher). Valleys with a barrier of under 15 meV between them count as one."]}, "run_times": {"this_property": ["r²SCAN single point, 2 runs (6 atoms): 4 s (72 k-points) and 5 s (384 k-points) on 4 vCPUs (AMD EPYC).", "r²SCAN single point with band energies, 2 runs (6 atoms, 72 k-points): 6 s (bands at 17 k-points) and 7 s (bands at 71 k-points) on 4 vCPUs (AMD EPYC).", "r²SCAN+SOC single point with band energies, 2 runs (6 atoms, 72 k-points): 5 s (bands at 50 k-points) and 10 s (bands at 112 k-points) on 16 vCPUs (AMD EPYC).", "r²SCAN+SOC single point with band energies, 4 runs (6 atoms, 72 k-points): from 11 s (bands at 24 k-points) to 14 s (bands at 23 k-points) on 4 vCPUs, summing to 48 s.", "Gaussian-process model of a hybrid's correction to the bands, 3 runs: 1 to 2 s each on 4 vCPUs (AMD EPYC), summing to 5 s.", "HSE06+SOC single point with band energies, 2 runs (6 atoms, 75 k-points, light settings): 30 s (bands at 28 k-points) and 32 s (bands at 20 k-points) on 16 vCPUs (AMD EPYC).", "BoltzTraP2, band interpolation and Boltzmann transport (6 atoms, 8 bands, 190 irreducible k-points): 6 s on 4 vCPUs (AMD EPYC).", "BoltzTraP2, band interpolation and search for valleys (6 atoms, 8 bands, 190 irreducible k-points): 4 s on 4 vCPUs (AMD EPYC).", "Together these used 26 vCPU-minutes."]}}